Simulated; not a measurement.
{"material": "amorphous Ti₃₉Al₃₂Zr₂₉ oxide", "family": "amorphous high-κ oxides", "design": {"base": "Ti", "second": "Zr", "second_percent": 29, "third": "Al", "third_percent": 32, "fourth": null, "fourth_percent": 0, "nitrogen": 0}, "nominal_atomic_percent": {"Al": 11.27, "O": 64.79, "Ti": 13.73, "Zr": 10.21}, "method": "The learned potential PET-MAD-S 1.6 cooled 6 melts of about 99 atoms (starting temperature 3500 to 4100 K) at 77 to 90 K/ps, with its pressure corrected to DFT's, to 45% of their starting temperature, and then to 300 K in a few ps. r²SCAN+rVV10 then relaxed each glass's atoms and volume at 0 K. Springs kept the hot anions from pairing. So fast a quench leaves more disorder than a real glass has, and the composition may really crystallise or unmix. VASP then calculated the cells in r²SCAN+rVV10 at one k-point, without spin. A cell counts as relaxed if no force is over 0.15 eV/Å. A learned potential proposes how the ions follow a strain or a field, and directions in which it slides are pinned. That can leave one cell's modulus a fifth too high. The moduli are Voigt's averages, an upper bound. Neighbours are counted within 1.32 times the cation's usual distance to its three nearest anions, and their means are over the cations. The mean bond length averages each kind of bond's median. The formation energy is from the elements' crystals and molecules, whose runs had their own cutoff and k-meshes, with no correction. The electrons' responses are plain r²SCAN's. The spectrum is of independent electrons on a finer mesh, with the empty bands raised by HSE06's shift. Tauc's line is fitted where α is 30,000 to 200,000 per cm, and no gap is given where it ends well below the cells' lowest transitions. The index is at 633 nm, from ε∞ in a finite field, with that spectrum's dispersion.", "check_against_measurements": {"summary": "Against measurements on dense films and bulk glasses of oxides and oxynitrides, this method's mean error, and its root-mean-square error in a change, were: density 1% low and 5% (45 cases); Young's modulus 18% low and 21% (29 cases); index 1% high and 3% (34 cases); dielectric constant κ 3% low and 37% (76 cases); Tauc gap 13% low and 23% (31 cases, and 1 with no value). Over amorphous materials of all sorts, they were 1% high and 2% for 50 bond lengths, and 1% high and 13% for 53 coordination numbers. No formation energy or thermal conductivity was compared.", "properties": {"density": {"bar": "met", "least_change_taken_as_resolved": "12%"}, "Young's modulus": {"bar": "missed, with an error in a change of 21% (23% among films), against a bar of 11% and 64% for predicting no change", "least_change_taken_as_resolved": "26%"}, "refractive index": {"bar": "missed, with an error in a change of 4.1% among films, against a bar of 3.5% and 19% for predicting no change", "least_change_taken_as_resolved": "7%"}, "dielectric constant κ": {"bar": "missed, with an error in a change of 37% (45% among films), against a bar of 15% and 90% for predicting no change", "least_change_taken_as_resolved": "57%"}, "Tauc gap": {"bar": "missed, with an error in a change of 23%, against a bar of 9% and 39% for predicting no change", "least_change_taken_as_resolved": "26%"}, "mean bond length": {"bar": "missed, with an error in a change of 2.7% among films, against a bar of 2% and 22% for predicting no change", "least_change_taken_as_resolved": "4%"}, "mean coordination number": {"bar": "missed, with an error in a change of 13% (15% among films), against a bar of 10% and 69% for predicting no change", "least_change_taken_as_resolved": "17%"}}}, "density_g_per_cm3": {"mean": 4.241, "standard_error": 0.023, "cells": 6}, "youngs_modulus_gpa": {"mean": 135.906, "standard_error": 6.401, "cells": 6}, "refractive_index": {"mean": 2.134, "standard_error": 0.014, "cells": 4}, "static_dielectric_constant": {"mean": 19.637, "standard_error": 0.599, "cells": 4}, "tauc_gap_ev": {"mean": 4.241, "standard_error": 0.061, "cells": 4}, "mean_coordination": {"mean": 5.567, "standard_error": 0.038, "cells": 6}, "mean_bond_length_angstrom": {"mean": 1.97, "standard_error": 0.004, "cells": 6}, "formation_energy_ev_per_atom": {"mean": -3.378, "standard_error": 0.002, "cells": 6}, "reuss_lower_bound_on_youngs_modulus_gpa": 123.597, "neighbours": {"Al": {"O": {"number": 4.676, "median_distance_angstrom": 1.812}}, "O": {"Al": {"number": 0.824, "median_distance_angstrom": 1.812}, "Ti": {"number": 1.181, "median_distance_angstrom": 1.936}, "Zr": {"number": 1.023, "median_distance_angstrom": 2.137}}, "Ti": {"O": {"number": 5.561, "median_distance_angstrom": 1.936}}, "Zr": {"O": {"number": 6.583, "median_distance_angstrom": 2.137}}}, "spectrum": {"note": "Near and below the gap it includes the defect states that so fast a quench leaves.", "photon_energy_ev": [3.2, 3.7, 4.2, 4.7, 5.2, 5.7, 6.2, 6.7, 7.2], "epsilon_2": [0.0, 0.0, 0.03, 0.462, 1.72, 3.244, 3.89, 4.064, 4.465]}, "notes_on_the_results": {"remarks": ["HSE06's highest filled and lowest empty levels at Γ, which may be a defect's, lie 4.16, 4.22, 4.33, 4.34 eV apart in the cells. It puts the six levels on each side of the gap 1.23 eV further apart, on average, than r²SCAN does.", "Tauc's line is fitted to the cells' mean r²SCAN spectrum of independent electrons, raised by that much, where α is 30,000 to 200,000 cm⁻¹. α first reaches 10,000 cm⁻¹ at 4.45 eV and 100,000 cm⁻¹ at 5.00 eV.", "The cells' own indices are 2.123, 2.168, 2.104, 2.141, and those cells' mean density is 4.236 g/cm³."]}, "run_times": ["melt and quench on the learned potential PET-MAD-S 1.6 (with VASP's single points, to correct its pressure), 6 runs (97 to 102 atoms): 5,537 to 5,859 s each on 4 vCPUs (Intel Xeon).", "r²SCAN+rVV10 relaxation in VASP, 6 runs (97 to 102 atoms): 265 to 3,418 s each on 16 vCPUs (AMD EPYC, Intel Xeon).", "r²SCAN response to a field in VASP, 4 runs (97 to 102 atoms): 903 to 1,820 s each on 16 vCPUs (AMD EPYC).", "r²SCAN+rVV10 force constants in VASP, 4 runs (97 to 102 atoms): 483 to 745 s each on 16 vCPUs (AMD EPYC).", "r²SCAN+rVV10 elastic constants in VASP, 6 runs (97 to 102 atoms): 744 to 1,177 s each on 16 vCPUs (AMD EPYC, Intel Xeon).", "HSE06 levels in VASP, 4 runs (97 to 102 atoms): 93 to 261 s each on 16 vCPUs (AMD EPYC).", "r²SCAN optical spectrum in VASP, 4 runs (97 to 102 atoms): 427 to 773 s each on 16 vCPUs (AMD EPYC, Intel Xeon)."]}